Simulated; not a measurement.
{"formula": "Ba2Sr4Ca3", "space_group": "Fmmm", "property": "electric field gradients and quadrupole couplings", "method": {"name": "r²SCAN", "program": "dft", "known_error": "In our tests on 74 crystals, 83 quadrupole couplings of various elements lay typically 10% from the measured ones, and within 25% four times in five, though small ones can be far off."}, "notes": ["The gradients are for atoms at rest. Vzz is the tensor's principal value of largest size. A coupling is the size of eQVzz/h, for the isotope's tabulated quadrupole moment Q (Stone, IAEA, INDC(NDS)-0833, 2021). A site's number counts its element's sites in the structure's order."], "caution": "Some of these results are doubtful; see the notes after them.", "structure": {"cell": {"a": 7.373, "b": 13.609, "c": 20.067}, "sites": [["Ba", "8i", 0, 0, 0.3832], ["Sr", "16m", 0, 0.1569, 0.1748], ["Ca", "4a", 0, 0, 0], ["Ca", "8e", 0.25, 0.25, 0]], "relaxed_in": "r²SCAN", "starting_structure": "a calculated one from the Alexandria database"}, "values": {"sites": {"Ba": {"Vzz_1e21_V_per_m2": 1.7, "asymmetry": 0.6, "Vzz_axis": "along a", "isotope": "137Ba", "quadrupole_coupling_size_MHz": 9.71, "highest_NQR_line_MHz": 5.14}, "Sr": {"Vzz_1e21_V_per_m2": 1.66, "asymmetry": 0.39, "isotope": "87Sr", "quadrupole_coupling_size_MHz": 12.3, "highest_NQR_line_MHz": 2.02}, "Ca1": {"Vzz_1e21_V_per_m2": 0.84, "asymmetry": 0.34, "isotope": "43Ca", "quadrupole_coupling_size_MHz": 0.825, "highest_NQR_line_MHz": 0.175}, "Ca2": {"Vzz_1e21_V_per_m2": 0.69, "asymmetry": 0.32, "isotope": "43Ca", "quadrupole_coupling_size_MHz": 0.684, "highest_NQR_line_MHz": 0.145}}}, "ground_state": {"method": "r²SCAN", "program": "dft", "energy_above_hull_meV_per_atom": 29, "magnetic_order": "none", "kind_of_order_is_decided_in_this_method": false}, "notes_on_the_results": {"notes": ["At Sr, Ca1 and Ca2, a coarser mesh of k-points may change the gradient by up to a quarter, or by 0.04 × 10²¹ V/m² where it is small.", "The remaining notes are on the crystal's structure and ground state.", "No moments are counted, by the atomic spheres and the net moment, but the run that gives the ground state's energy is spin-polarised, which the real crystal may not be. Its spin density's absolute value adds up to 0.32 μB per atom. Other results here may be for a state without spin. A rougher run with a net moment of 1 μB held in the primitive cell lay 5.4 meV per atom lower, so a state with moments probably lies lower."]}, "run_times": {"this_property": ["r²SCAN single point with electric field gradients, 2 runs (9 atoms): 19 s (480 k-points) and 24 s (768 k-points) on 16 vCPUs (AMD EPYC)."]}}